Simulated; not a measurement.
{"formula": "MgPtAl", "space_group": "P-62m", "property": "electric field gradients and quadrupole couplings", "method": {"name": "r²SCAN", "program": "dft", "known_error": "In our tests on 74 crystals, 83 quadrupole couplings of various elements lay typically 10% from the measured ones, and within 25% four times in five, though small ones can be far off."}, "notes": ["Spin–orbit coupling is left out, which can move the gradients at and beside Pt. In our tests it moved some heavy elements' by next to nothing, and Bi's in Bi₂Se₃ by over half."], "caution": "Some of these results are doubtful; see the notes after them.", "structure": {"cell": {"a": 6.543, "c": 4.068}, "sites": [["Mg", "3f", 0.4171, 0, 0], ["Pt", "1a", 0, 0, 0], ["Pt", "2d", "1/3", "2/3", 0.5], ["Al", "3g", 0.7523, 0, 0.5]], "relaxed_in": "r²SCAN", "starting_structure": "a calculated one from the Alexandria database"}, "values": {"sites": null}, "ground_state": {"method": "r²SCAN", "program": "dft", "energy_above_hull_meV_per_atom": 29, "magnetic_order": "none"}, "notes_on_the_results": {"notes": ["The gradients are for atoms at rest. Vzz is the tensor's principal value of largest size, in 10²¹ V/m², and η its asymmetry. A site's number counts its element's sites in the structure's order. None is given as a value, since a gradient at Pt didn't settle.", "At Pt1, Vzz = −19.0 along c and η = 0.", "The gradient at Pt2 didn't settle, since its Vzz of about +1.26 changes by 0.60 on a coarser mesh of k-points.", "By Löwdin's projections, Pt1's d orbitals hold 9.17 electrons, and dxy + dx²−y² − (dxz + dyz)/2 − dz² is +0.14, with z along the axis of Vzz. These counts move charge from anions to cations, so they compare only between sites with like neighbours, and to about 0.03 electron. A positive imbalance makes Vzz more positive, but uneven p orbitals, which aren't counted, often outweigh it.", "Vzz at other sites: Mg +0.54, Al −1.11 (with η = 0.87, so of unsure sign).", "At another element's site that isn't called unsure, a coarser mesh of k-points may change the gradient by up to a quarter, or by 0.04 × 10²¹ V/m² where it is small.", "The remaining notes are on the crystal's structure and ground state.", "The crystal lies 29 meV per atom above another structure of this formula, one built by analogy with a form of CaPtAl, in space group Pnma."]}, "run_times": {"this_property": ["r²SCAN single point with electric field gradients (9 atoms, 3,380 k-points, 800 eV cutoff): 29 s on 16 vCPUs (AMD EPYC).", "r²SCAN single point with electric field gradients (9 atoms, 1,600 k-points, 800 eV cutoff): 98 s on 4 vCPUs (Intel Xeon).", "r²SCAN single point (9 atoms, 768 k-points): 22 s on 4 vCPUs (Intel Xeon).", "Together these used 16 vCPU-minutes."]}}